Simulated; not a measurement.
{"formula": "TaNb2In", "space_group": "P4/mmm", "property": "Bader charges", "method": {"name": "r²SCAN, with Bader's analysis of the density", "program": "our DFT code", "known_error": "In our tests on over 100 crystals, our DFT code's and VASP's mean charges of an element differed by 0.01 e in the median, and by about 0.3 e at most, in perchlorates, where our DFT code's match a calculation with all the electrons."}, "notes": ["A Bader charge is not an oxidation state: in a salt it's usually smaller, and in an alloy it also counts how the atoms share the space.", "Our own script averages the atoms' charges, and gives any maximum of the density on a bond between two like atoms of a non-metal or metalloid to those atoms.", "Electrons between the atoms, as in an electride, count as an atom's unless the density has a maximum there.", "The values leave out spin–orbit coupling."], "values": {"mean_charges_e": {"Ta": 0.0, "Nb": 0.31, "In": -0.63}, "mean_basin_volumes_Å3": {"Ta": 18.4, "Nb": 17.6, "In": 21.6}}, "structure": {"cell": {"a": 3.428, "c": 6.401}, "sites": [["Ta", "1a", 0, 0, 0], ["Nb", "2h", 0.5, 0.5, 0.2315], ["In", "1b", 0, 0, 0.5]], "relaxed_in": "r²SCAN", "starting_structure": "a calculated one from the Alexandria database"}, "ground_state": {"method": "r²SCAN", "program": "our DFT code", "energy_above_hull_meV_per_atom": 4, "magnetic_order": "none"}, "run_times": {"this_property": ["Our DFT code, r²SCAN single point with Bader charges (4 atoms, 2,744 k-points): 24 s on 4 vCPUs (AMD EPYC)."]}}